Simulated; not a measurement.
{"material": "Ni₃B on AlN(10-10)", "family": "contacts to nitride semiconductors", "design": {"semiconductor": "AlN", "face": "(10-10)", "contact": "Ni3B"}, "name": "Ni₃B on AlN(10-10)", "semiconductor": "AlN", "semiconductor_face": "(10-10)", "contact": "Ni3B", "contact_structure": "relaxed from COD 8102955", "contact_space_group": "Pnma", "spin": "none, so any magnetic order is left out", "terminating_element": null, "segregated_element": null, "method": "Periodic cells of alternating semiconductor and contact, each with two interfaces and its own orientation of the contact, which takes the strain. The learned potential PET-MAD chose each cell's endings and arrangement. Our DFT code then relaxed all but the semiconductor's middle in r²SCAN (PAW, 480 eV). A barrier joins r²SCAN's Fermi level to the bulk's HSE06 band edges through the electrostatic potential in that middle, with spin–orbit coupling in the valence edge. It and the interface energy are means of the cell's two interfaces. The interface energy is against the bulk semiconductor and the strained contact, whose strain energy is the learned potential's, at the chemical potentials given, which are in the middle of any range that is left free, and against the pure element for any added atoms. That with no reservoir has each cell at the potentials that favour it least, of those that the two crystals allow. A relaxation has settled once its forces are under 0.12 eV/Å and the next step promises under 0.03 eV, or once they are under 0.35 eV/Å and two steps have gained under 0.03 eV.", "check_against_measurements": {"summary": "This method failed its comparison with measurements on such contacts. Against published electron barriers of 13 contacts on GaN and AlN, it was 1.16 eV off (root mean square), though studies of n-type and p-type layers differ by more than that among themselves. Within one study, the difference between two contacts was 1.00 eV off, which is worse than the 0.42 eV of predicting none. AlGaN₂, BN, most compounds and interface energies are unchecked. That comparison came before the search was made to favour stoichiometric faces, and a rerun of most of its cases was still worse than predicting none. The calculated gaps of GaN and AlN are 3.15 and 5.61 eV, against a measured 3.43 (Liu et al., MRS Proceedings) and 6.02 (Physical Review B 82, 075208, 2010). So these values are this method's, and aren't known to be a real contact's.", "properties": {}}, "notes": ["with one cell, the barrier is that of the arrangement found, and another search could give a different one", "every interface is clean and at 0 K; the search lets the outer 3 to 4 Å of each crystal mix, which for a reactive metal can take up most or all of the contact, as that may be only 11 Å thick", "the search is short and can miss the lowest arrangement, and the barriers have no image lowering or band bending", "the k-mesh is shifted to leave out the zone's centre, so states at a band's very edge aren't sampled; a negative barrier means that the Fermi level lies in the band, and its size is rough", "VASP supplied the band edges' small steps from the k-mesh to the true extrema, and the spin–orbit shift", "in choosing the cells, any more or less N than a stoichiometric face has was priced at whichever end of the semiconductor's range of chemical potentials favours it least"], "electron_barrier_eV": 2.52, "hole_barrier_eV": 3.09, "hse06_band_gap_eV": 5.61, "interface_energy_J_per_m2": 1.77, "interface_energy_with_no_reservoir_J_per_m2": 2.02, "values_are": "means over the cells", "cells_without_a_result": 0, "barrier_standard_error_eV": 0.27, "barrier_standard_error_is": "from the 0.27 eV by which such a contact's cells usually scatter", "chemical_potentials_against_the_elements_eV": {"Al": -1.63, "N": -1.63, "Ni": -0.16, "B": -0.48}, "cells": [{"contact_face": "(001)", "contact_strains_percent": [-3.2, -5.3], "area_angstrom2": 30.9, "formula": "Al36B12N36Ni30", "electron_barrier_eV": 2.52, "hole_barrier_eV": 3.09, "interface_energy_J_per_m2": 1.77, "k_mesh": [6, 4, 1], "largest_force_eV_per_angstrom": 0.097, "relaxation_settled": true, "thickest_mixed_layer_angstrom": 0.0, "contact_atoms": 42, "contact_atoms_over_3.6_angstrom_from_the_semiconductors": 24, "structure_from_the_learned_potential": {"lattice_angstrom": [[0.0, 4.974, 0.0], [-6.212, 0.0, 0.0], [-1.555, 0.002, 36.803]], "species": ["Ni", "Ni", "Ni", "B", "B", "Ni", "Ni", "Ni", "Ni", "Ni", "Ni", "B", "B", "Al", "Al", "N", "N", "N", "N", "Al", "Al", "Al", "N", "Al", "N", "N", "N", "Al", "Al", "Al", "N", "Al", "N", "Al", "N", "Al", "N", "Al", "N", "Al", "N", "Al", "N", "Al", "N", "Al", "N", "Al", "N", "Al", "N", "Al", "N", "Al", "N", "Al", "N", "Al", "N", "Al", "N", "Al", "N", "Al", "N", "Al", "N", "Al", "N", "Al", "Al", "N", "N", "N", "Al", "N", "Al", "Al", "Al", "N", "N", "N", "N", "Al", "Al", "B", "B", "Ni", "Ni", "Ni", "Ni", "Ni", "Ni", "B", "B", "Ni", "Ni", "Ni", "Ni", "Ni", "Ni", "B", "B", "Ni", "Ni", "Ni", "Ni", "Ni", "Ni", "B", "B", "Ni", "Ni", "Ni"], "cartesian_positions_angstrom": [[-1.694, 0.492, -15.712], [-4.094, 0.521, -15.685], [-5.982, 3.97, -15.521], [-2.867, 2.004, -15.314], [-5.983, 0.832, -14.741], [-2.917, 3.689, -14.305], [-0.963, 2.309, -14.102], [-4.833, 2.33, -13.938], [-2.891, 1.06, -13.517], [-0.962, 4.729, -13.498], [-4.854, 4.735, -13.423], [-6.105, 3.226, -12.619], [-3.226, 2.717, -12.566], [-3.109, 0.072, -11.329], [-6.21, 5.021, -11.22], [-3.12, 3.112, -11.186], [-6.203, 3.085, -11.152], [-1.562, 0.605, -10.33], [-4.652, 0.608, -10.325], [-1.559, 2.482, -10.305], [-4.658, 2.48, -10.271], [-1.558, 4.98, -8.516], [-1.556, 3.082, -8.536], [-4.656, 4.979, -8.511], [-4.658, 3.084, -8.516], [-0.002, 0.596, -7.635], [-3.106, 0.598, -7.63], [-0.004, 2.495, -7.614], [-3.103, 2.494, -7.61], [-0.0, 0.014, -5.823], [-0.001, 3.088, -5.838], [-3.105, 0.013, -5.821], [-3.105, 3.088, -5.835], [-1.553, 2.501, -4.931], [-1.553, 0.602, -4.931], [-4.659, 2.501, -4.931], [-4.659, 0.602, -4.931], [-4.659, 0.014, -3.138], [-4.659, 3.089, -3.138], [-1.553, 0.014, -3.138], [-1.553, 3.089, -3.138], [0.0, 2.501, -2.242], [0.0, 0.602, -2.242], [-3.106, 2.501, -2.242], [-3.106, 0.602, -2.242], [-3.106, 0.014, -0.448], [-3.106, 3.089, -0.448], [0.0, 0.014, -0.448], [0.0, 3.089, -0.448], [-4.659, 2.501, 0.448], [-4.659, 0.602, 0.448], [-1.553, 2.501, 0.448], [-1.553, 0.602, 0.448], [-1.553, 0.014, 2.242], [-1.553, 3.089, 2.242], [-4.659, 0.014, 2.242], [-4.659, 3.089, 2.242], [-3.106, 2.501, 3.138], [-3.106, 0.602, 3.138], [0.0, 2.501, 3.138], [0.0, 0.602, 3.138], [0.0, 0.014, 4.931], [0.0, 3.089, 4.931], [-3.106, 0.014, 4.931], [-3.106, 3.089, 4.931], [-1.553, 2.501, 5.823], [-1.554, 0.602, 5.838], [-4.658, 2.501, 5.821], [-4.658, 0.603, 5.835], [-4.654, 4.982, 7.61], [-1.556, 4.983, 7.614], [-4.656, 3.086, 7.629], [-1.552, 3.084, 7.635], [-6.209, 0.599, 8.516], [-6.206, 2.494, 8.51], [-3.108, 0.597, 8.536], [-3.108, 2.495, 8.516], [-6.208, 4.969, 10.27], [-3.108, 4.971, 10.305], [-6.2, 3.097, 10.323], [-3.111, 3.094, 10.332], [-1.541, 0.6, 11.153], [-4.67, 0.628, 11.186], [-1.546, 2.538, 11.22], [-4.658, 2.562, 11.328], [-4.772, 0.235, 12.566], [-1.444, 0.743, 12.619], [-0.196, 2.254, 13.425], [-2.517, 2.249, 13.496], [-4.445, 3.551, 13.517], [-0.174, 4.823, 13.941], [-2.516, 4.803, 14.1], [-4.469, 1.208, 14.304], [-1.327, 3.324, 14.74], [-4.424, 4.496, 15.313], [-1.327, 1.49, 15.522], [-5.649, 3.012, 15.685], [-3.249, 2.986, 15.713], [-5.641, 0.54, 16.491], [-3.248, 0.56, 16.5], [-1.341, 4.009, 16.678], [-4.455, 2.017, 17.095], [-1.336, 0.841, 17.44], [-4.445, 3.84, 17.779], [-2.528, 2.337, 18.015], [-0.147, 2.334, 18.004], [-0.146, 4.819, 18.798], [-2.527, 4.822, 18.786], [-4.444, 1.35, 19.02], [-1.336, 3.326, 19.364], [-4.455, 4.502, 19.706], [-1.342, 1.519, 20.124], [-5.64, 3.023, 20.31], [-3.247, 3.045, 20.302]]}, "structure_relaxed_in_r2scan": {"lattice_angstrom": [[0.0, 4.974, 0.0], [-6.212, 0.0, 0.0], [-1.537, -0.014, 36.802]], "species": ["Ni", "Ni", "Ni", "B", "B", "Ni", "Ni", "Ni", "Ni", "Ni", "Ni", "B", "B", "Al", "Al", "N", "N", "N", "N", "Al", "Al", "Al", "N", "Al", "N", "N", "N", "Al", "Al", "Al", "N", "Al", "N", "Al", "N", "Al", "N", "Al", "N", "Al", "N", "Al", "N", "Al", "N", "Al", "N", "Al", "N", "Al", "N", "Al", "N", "Al", "N", "Al", "N", "Al", "N", "Al", "N", "Al", "N", "Al", "N", "Al", "N", "Al", "N", "Al", "Al", "N", "N", "N", "Al", "N", "Al", "Al", "Al", "N", "N", "N", "N", "Al", "Al", "B", "B", "Ni", "Ni", "Ni", "Ni", "Ni", "Ni", "B", "B", "Ni", "Ni", "Ni", "Ni", "Ni", "Ni", "B", "B", "Ni", "Ni", "Ni", "Ni", "Ni", "Ni", "B", "B", "Ni", "Ni", "Ni"], "cartesian_positions_angstrom": [[-1.722, 0.512, -15.707], [-4.14, 0.534, -15.691], [-6.024, 3.981, -15.483], [-2.908, 2.014, -15.298], [-6.021, 0.859, -14.733], [-2.945, 3.723, -14.304], [-1.007, 2.326, -14.06], [-4.86, 2.345, -13.949], [-2.934, 1.069, -13.503], [-0.992, 4.769, -13.466], [-4.886, 4.752, -13.413], [-6.118, 3.243, -12.618], [-3.189, 2.74, -12.589], [-3.096, 0.079, -11.353], [-6.196, 5.046, -11.242], [-3.106, 3.119, -11.187], [-6.196, 3.089, -11.148], [-1.554, 0.613, -10.318], [-4.636, 0.617, -10.31], [-1.55, 2.486, -10.319], [-4.647, 2.487, -10.291], [-1.552, 4.988, -8.534], [-1.552, 3.089, -8.529], [-4.649, 4.989, -8.528], [-4.651, 3.092, -8.514], [0.004, 0.601, -7.628], [-3.1, 0.603, -7.621], [0.001, 2.5, -7.626], [-3.099, 2.5, -7.621], [0.0, 0.015, -5.835], [-0.0, 3.089, -5.83], [-3.105, 0.015, -5.832], [-3.105, 3.09, -5.827], [-1.553, 2.501, -4.931], [-1.553, 0.602, -4.931], [-4.659, 2.501, -4.931], [-4.659, 0.602, -4.931], [-4.659, 0.014, -3.138], [-4.659, 3.089, -3.138], [-1.553, 0.014, -3.138], [-1.553, 3.089, -3.138], [0.0, 2.501, -2.242], [0.0, 0.602, -2.242], [-3.106, 2.501, -2.242], [-3.106, 0.602, -2.242], [-3.106, 0.014, -0.448], [-3.106, 3.089, -0.448], [0.0, 0.014, -0.448], [0.0, 3.089, -0.448], [-4.659, 2.501, 0.448], [-4.659, 0.602, 0.448], [-1.553, 2.501, 0.448], [-1.553, 0.602, 0.448], [-1.553, 0.014, 2.242], [-1.553, 3.089, 2.242], [-4.659, 0.014, 2.242], [-4.659, 3.089, 2.242], [-3.106, 2.501, 3.138], [-3.106, 0.602, 3.138], [0.0, 2.501, 3.138], [0.0, 0.602, 3.138], [0.0, 0.014, 4.931], [0.0, 3.089, 4.931], [-3.106, 0.014, 4.931], [-3.106, 3.089, 4.931], [-1.553, 2.501, 5.835], [-1.553, 0.602, 5.831], [-4.658, 2.5, 5.831], [-4.658, 0.602, 5.828], [-4.652, 4.983, 7.621], [-1.551, 4.984, 7.626], [-4.652, 3.086, 7.621], [-1.549, 3.085, 7.628], [-6.204, 0.602, 8.514], [-6.202, 2.499, 8.528], [-3.104, 0.599, 8.53], [-3.105, 2.498, 8.534], [-6.199, 4.968, 10.29], [-3.102, 4.968, 10.319], [-6.189, 3.099, 10.311], [-3.106, 3.094, 10.319], [-1.536, 0.596, 11.149], [-4.659, 0.626, 11.188], [-1.537, 2.554, 11.244], [-4.648, 2.56, 11.353], [-4.742, 0.246, 12.589], [-1.454, 0.749, 12.619], [-0.218, 2.256, 13.413], [-2.535, 2.274, 13.47], [-4.478, 3.548, 13.503], [-0.192, 4.823, 13.948], [-2.55, 4.803, 14.063], [-4.489, 1.227, 14.305], [-1.351, 3.336, 14.735], [-4.448, 4.491, 15.298], [-1.352, 1.484, 15.485], [-5.68, 3.011, 15.692], [-3.263, 2.988, 15.708], [-5.664, 0.568, 16.461], [-3.268, 0.578, 16.471], [-1.362, 4.021, 16.679], [-4.474, 2.022, 17.114], [-1.358, 0.875, 17.413], [-4.466, 3.859, 17.759], [-2.553, 2.352, 18.04], [-0.165, 2.35, 18.035], [-0.165, 4.836, 18.768], [-2.553, 4.838, 18.764], [-4.466, 1.371, 19.044], [-1.357, 3.361, 19.391], [-4.472, 4.507, 19.688], [-1.36, 1.533, 20.124], [-5.661, 3.053, 20.342], [-3.265, 3.062, 20.332]]}}], "notes_on_the_results": {"notes": ["the search could add or remove atoms at the chemical potentials given, as if from a reservoir, and the interface energy includes what that gained; had the two crystals been their only source, with pure elements left over, the same cells would give 2.02 J/m², or less if those elements reacted in turn"]}, "run_times": ["structure search with the learned potential PET-MAD, 2 runs (114 to 260 atoms): 686 to 2,032 s each on 16 vCPUs (AMD EPYC).", "r²SCAN relaxation in our DFT code (114 atoms): 141 s on 16 vCPUs (AMD EPYC).", "r²SCAN single point in our DFT code (114 atoms): 428 s on 16 vCPUs (AMD EPYC)."]}